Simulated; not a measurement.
{"formula": "Co6GaAl5", "space_group": "Cmmm", "property": "vacancy", "of": {"defect": "Ga vacancy", "ends_as": "Co on Ga's site beside a vacancy of Co", "charge": 0}, "method": {"name": "r²SCAN supercell, relaxed in a fixed cell", "program": "dft", "known_error": "In 25 pure metals the vacancy's energy was 0.3 eV from the measured one on average and up to 1.1 eV off; no alloy or metallic compound was checked, and of magnetic compounds only two oxides, whose O vacancies were 0.3 and 0.9 eV too high."}, "notes": ["It is in an antiferromagnetic supercell of 96 atoms that repeats every 10.3 Å.", "In the compound the chemical potential of Ga is at most its element's, and wherever it is lower, the vacancy costs less by as much.", "The remaining notes are on the crystal's structure and ground state.", "r²SCAN can give a metal moments that are too large, or that the real one lacks, and can choose the wrong order."], "caution": "The crystal's structure or ground state is in some doubt; see the notes after the results.", "values": {"formation_energy_with_its_atom_put_in_its_element_eV": 2.25, "the_same_with_no_atom_moved_eV": 3.09, "element_as": "α-Ga (space group Cmce)", "change_of_net_moment_muB": 2.0}, "structure": {"cell": {"a": 4.032, "b": 12.099, "c": 5.622}, "sites": [["Co", "4k", 0, 0, 0.2498], ["Co", "8n", 0, 0.3334, 0.2501], ["Ga", "2b", 0.5, 0, 0], ["Al", "2c", 0.5, 0, 0.5], ["Al", "4i", 0, 0.1678, 0], ["Al", "4j", 0, 0.1669, 0.5]], "relaxed_in": "r²SCAN", "starting_structure": "a calculated one from the Alexandria database"}, "ground_state": {"method": "r²SCAN", "program": "dft", "energy_above_hull_meV_per_atom": 0, "magnetic_order": "antiferromagnetic"}, "notes_on_the_results": {"notes": ["Relaxing moves the nearest atoms: 8 Co by between 2.39 Å inwards and 0.01 Å outwards; 6 Al by 0.04 Å inwards on average. One Co atom moves into the empty site and leaves its own, so the defect is an antisite beside a vacancy of Co. The distances that shorten by 0.4 Å or more, to under 3.6 Å, are 1 Co–Co from 2.89 to 2.43 Å, 3 Co–Co from 4.01 to 2.46 Å, 1 Co–Co from 4.91 to 2.49 Å, 2 Al–Co from 4.67 to 2.84 Å and 1 Al–Co from 4.78 to 2.94 Å.", "A learned potential (PET-OMat) gave DFT its first guess. It also pushed the atoms around this vacancy to look for other minima, and the lowest that it reached in that way led DFT to the form that counts. Such a search can miss a still lower one. Also relaxed: the same site from its first guess, 0.71 eV higher (its largest move is Al's 0.06 Å). That comparison is only on the relaxation's coarser k-points.", "The remaining notes are on the crystal's structure and ground state.", "In its magnetic order, a distortion strains the crystal by up to 1.5%, which is averaged out in the structure that is given."]}, "run_times": {"this_property": ["The learned potential PET-OMat, relaxations of a supercell with a vacancy (95 atoms, 1 defect position): 47 s on 16 vCPUs (AMD EPYC).", "r²SCAN relaxation in a fixed cell, 3 runs (18 k-points, spin-polarised, 4 steps): from 2.9 min to 13 min (both of those: 95 atoms) on 16 vCPUs (Intel Xeon), summing to 24 min.", "r²SCAN single point, 3 runs (spin-polarised): from 14 s (24 atoms, 72 k-points) to 4.4 min (95 atoms, 18 k-points) on 16 vCPUs (Intel Xeon), summing to 6.9 min.", "r²SCAN single point (95 atoms, 144 k-points, spin-polarised): 23 min on 32 vCPUs (Intel Xeon).", "Together these used 20 vCPU-hours.", "Its runs, timed or not, include those on the perfect crystal, but not any shared ones behind its element's energy."]}}